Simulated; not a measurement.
{"step": "HCOOH* → COOH* + H*", "covered_by": "(MeCp)*, 3 in the cell, or 1.6 a nm²", "abbreviations": {"MeCp": "methylcyclopentadienyl, C6H7"}, "face": "Ir(211)", "about": "Part of a network of reactions for the thermal atomic layer deposition of Ir on itself. The slab was cut from the crystal at rev-vdW-DF2's lattice (a = 3.859 Å), and is 8.5 Å thick, with its lowest 50% of atoms held. It has (111) terraces three atoms wide, between (100) steps. In rev-vdW-DF2's tests of this slab with Cl, CO and an adatom, a finer k-mesh than the energies' moved an energy of adsorption by up to 0.008 eV (0.4%), a wider cell (where the site was the same) by 0.009 eV (0.5%), and more held layers by 0.02 eV (1.2%), where the percentages are of those energies' mean size.", "method": "Plane-wave PAW DFT in our DFT code. rev-vdW-DF2 made the structures and vibrations, from starts that learned potentials proposed, and r²SCAN+rVV10, optB88-vdW and RPBE are single points on those structures. optB88-vdW is close kin to rev-vdW-DF2, so their agreement shows little. RPBE has no dispersion, so it binds large fragments too weakly, to the slab and to each other. A star marks what is adsorbed. Energies are electronic, with no zero-point energy unless they say so. PET-MAD ran with D3 dispersion. The slab is Ir120, with its lowest 60 atoms held, in a cell of 1.82 nm² by 25 Å, with a dipole correction. Its k-mesh is 2×2 shifted for structures and 2×2 shifted for energies, which are extrapolated from a Gaussian smearing of 0.2 eV. Each energy had a search for lower electronic states. rev-vdW-DF2's also tested for a magnet, and the other methods have spin only where it found one. In a bond or a structure the slab's atoms are marked (s) and the layer's (l), and z is from the slab's highest atom under the layer alone. Atoms count as bonded within 1.22 times the sum of their covalent radii plus 0.1 Å, and hollows of different stacking aren't told apart. Wavenumbers are with the slab held still, so by the reduced mass the stretch of a bond to one of its atoms is too low, by up to about half where that atom is much the lighter. The layer is held still too, so the stretch of a heavy atom's bond to one of its light atoms can be several times too low. The layer's copies are spectators, and whatever the equation names is added to them. Every structure has that same count, which stay whole on the slab but are arranged anew, and its energy is taken against the layer alone, as its own search arranged it, which needn't be the lowest way. What is added can squeeze the spectators into the rest of a small cell, which can cost more than on a wide face at this coverage. Only a metal atom that is added, bare or in a complex, may bond to spectators, and not if one of its ligands is their like. Any other bond to one counts as another species, and so as another step. Whether such a layer would form, or last at a process's temperature, isn't tested here. Each reactant and product is at its lowest found, in a cell of its own with the whole layer.", "the_layer_alone_in_rev-vdW-DF2": {"copies_by_their_bonds": {"C to 1 Ir (×5)": 2, "C to 1 Ir (×4)": 1}}, "search": "The learned potential PET-MAD began 18 scans and 40 guesses with the bonds half made, tried tops in 64 further arrangements of the spectators, and refined the lowest. DFT tried 3 of its lowest paths, and a lower one may exist. Moves between sites, of the spectators too, are taken to be faster than the step.", "known_errors": ["Against 15 barriers of small molecules on Ru, Rh, Ir and NiAl, derived from measurements (three are those of functionals that match molecular beams, one of them RPBE), the mean absolute error was 0.41 eV (46% of the mean size) in rev-vdW-DF2, 0.50 (55%) in r²SCAN+rVV10, 0.35 (39%) in optB88-vdW and 0.16 (18%) in RPBE. On average rev-vdW-DF2 put the 7 from the gas 0.56 eV (77%) too low, the 5 splittings on the surface 0.29 eV (31%) too low and the 3 recombinations 0.28 eV (22%) too high. In rev-vdW-DF2, 29 differences between them of over 0.2 eV (0.87 on average) were 58% off, and 86% had the right sign. So rev-vdW-DF2 missed our pass mark (0.2 eV and 25%, with differences under 50% off and 85% right in sign). RPBE met it. Trends between faces are barely tested. No measured case had a halogen, a precursor or a large ligand, or was on Mo or a silicide.", "That check is of clean faces. Among spectators only two values were checked, water's binding among O on Ru and CO's barrier to burning among O on Rh (with 0.44 of a layer, against the measured 0.5), and the mean absolute error was 0.18 eV (20% of the mean size) in rev-vdW-DF2, 0.33 (37%) in r²SCAN+rVV10, 0.18 (21%) in optB88-vdW and 0.27 (30%) in RPBE. These are too few for a pass.", "A lower arrangement may exist. A fragment that is no step's reactant has seldom had such a start.", "Of 161 random states and tops on covered faces, a search twice as long from another seed found one lower by over 0.1 eV for 29 (18%), by 1.12 eV at most, and only a higher one for 25. It found one for 1 of the 2 that had none.", "In 14 random cases with no spin in the narrower cells, VASP's r²SCAN+rVV10 gave the saddles' heights over their two ends within 0.008 eV of this program's on average (1.0% of their mean size), and 0.04 eV at worst."], "outcome": "The top is a saddle that was converged on DFT's forces, with a negative curvature along its mode. DFT relaxations from its two sides gave the structures before and after it. Those could stop at 0.05 eV/Å, so either may be a shelf and no true minimum.", "top_above_the_reactants_eV": {"covered": {"rev-vdW-DF2": 0.14, "r²SCAN+rVV10": 0.09, "optB88-vdW": 0.2, "RPBE": 0.18, "range": "0.11 eV, 72% of their mean size (0.11 eV without RPBE)"}, "clean": {"rev-vdW-DF2": 0.1, "r²SCAN+rVV10": 0.06, "optB88-vdW": 0.16, "RPBE": 0.21}}, "top_above_the_free_molecule_eV": {"covered": {"rev-vdW-DF2": -0.94, "r²SCAN+rVV10": -1.22, "optB88-vdW": -0.91, "RPBE": -0.14, "range": "1.08 eV, 135% of their mean size (0.31 eV without RPBE)", "signs": "agree"}, "clean": {"rev-vdW-DF2": -1.01, "r²SCAN+rVV10": -1.28, "optB88-vdW": -0.97, "RPBE": -0.27}}, "top_above_the_products_eV": {"covered": {"rev-vdW-DF2": 1.18, "r²SCAN+rVV10": 1.29, "optB88-vdW": 1.18, "RPBE": 1.22, "range": "0.11 eV, 9% of their mean size (0.11 eV without RPBE)"}, "clean": {"rev-vdW-DF2": 1.12, "r²SCAN+rVV10": 1.23, "optB88-vdW": 1.1, "RPBE": 1.19}}, "reaction_energy_eV": {"covered": {"rev-vdW-DF2": -1.04, "r²SCAN+rVV10": -1.2, "optB88-vdW": -0.97, "RPBE": -1.04, "range": "0.23 eV, 22% of their mean size (0.23 eV without RPBE)", "signs": "agree"}, "clean": {"rev-vdW-DF2": -1.01, "r²SCAN+rVV10": -1.17, "optB88-vdW": -0.94, "RPBE": -0.99}}, "rise_of_the_top_from_the_clean_face_eV": {"rev-vdW-DF2": 0.07, "r²SCAN+rVV10": 0.06, "optB88-vdW": 0.06, "RPBE": 0.13, "range": "0.07 eV, of values near zero (0.01 eV without RPBE)", "signs": "agree"}, "rates": {"about": "By transition-state theory, at kT/h over the highest in free energy of the top and the two sides, with no tunnelling, diffusion or count of equivalent paths. Where two fragments meet, a constant is per site, and is to be multiplied by both coverages. The adsorbate's atoms vibrate harmonically on a rigid slab, with imaginary modes and those under 50 cm⁻¹ raised to that, which understates the entropy of what is loosely bound. They leave out the layer's own vibrations and the entropy of its arrangements.", "°C": [200, 300, 400], "forward": {"rev-vdW-DF2_zero_point_change_to_the_top_eV": -0.07, "rev-vdW-DF2_prefactor_over_the_top_at_300_°C_per_s": "1.9e+12", "log10_rate_constant_per_s": {"rev-vdW-DF2": [11.5, 11.7, 11.8], "r²SCAN+rVV10": [12.0, 12.1, 12.2], "optB88-vdW": [10.8, 11.1, 11.3], "RPBE": [11.1, 11.3, 11.5], "range": [1.2, 1.0, 0.9], "range_without_RPBE": [1.2, 1.0, 0.9]}}, "backward": {"rev-vdW-DF2_zero_point_change_to_the_top_eV": 0.03, "rev-vdW-DF2_prefactor_over_the_top_at_300_°C_per_s": "6.4e+12", "log10_rate_constant_per_s": {"rev-vdW-DF2": [-0.2, 2.1, 3.7], "r²SCAN+rVV10": [-1.3, 1.2, 2.9], "optB88-vdW": [-0.1, 2.2, 3.8], "RPBE": [-0.6, 1.8, 3.4], "range": [1.2, 1.0, 0.9], "range_without_RPBE": [1.2, 1.0, 0.9]}}, "from_the_gas": {"about": "Of an ideal gas that is trapped at every collision, and then either leaves or takes this step, on 15 sites a nm². It assumes a free way to where the path begins, which may be a ready hole in the layer, so the real chance may be orders of magnitude lower.", "collisions_per_site_and_s_at_10_Pa": [12000.0, 11000.0, 10000.0], "log10_chance_per_collision_if_the_way_in_is_free": {"rev-vdW-DF2": [0.0, 0.0, 0.0], "r²SCAN+rVV10": [0.0, 0.0, 0.0], "optB88-vdW": [0.0, 0.0, 0.0], "RPBE": [-2.6, -2.8, -2.9], "range": [2.6, 2.8, 2.9], "range_without_RPBE": [0.0, 0.0, 0.0]}}}, "in_rev-vdW-DF2": {"apart": {"HCOOH*": "O to 1 Ir", "H*": "H to 2 Ir", "COOH*": "O to 1 Ir; C to 1 Ir"}, "along_the_path": {"before": {"eV_against_the_top_on_the_structures_mesh": -0.19, "parting_C2–H3_Å": 1.11, "bonded": "O to 1 Ir; C to 1 Ir"}, "top": {"eV_against_the_top_on_the_structures_mesh": 0.0, "parting_C2–H3_Å": 1.19, "bonded": "O to 1 Ir; C to 1 Ir; H to 1 Ir"}, "after": {"eV_against_the_top_on_the_structures_mesh": -1.08, "parting_C2–H3_Å": 2.5, "bonded": "O to 1 Ir; C to 1 Ir; H to 2 Ir"}}, "at_the_top": {"bonds_to_the_slab_Å": {"O1–Ir(s)": [2.07], "C2–Ir(s)": [2.07], "H3–Ir(s)": [1.98]}, "own_bonds_Å": {"O1–C2": 1.31, "C2–H3": 1.19, "C2–O4": 1.36, "O4–H5": 0.98}, "bader_charge_e": -0.36, "bader_charges_e": {"O1": -1.04, "C2": 1.12, "H3": 0.05, "O4": -1.05, "H5": 0.56}, "work_function_eV": {"the_layer_alone": 4.12, "with_it": 4.08}, "wavenumbers_cm-1": "275i 65 115 187 255 366 391 627 831 1034 1070 1215 1306 2152 3590", "to_the_nearest_spectators_Å": ["O1–H(l) 2.45", "H5–H(l) 2.89", "H3–H(l) 3.18"], "structure_Å": "O1 0.00 0.00 1.77; C2 0.29 -1.28 1.70; H3 -0.61 -2.03 1.89; O4 1.38 -1.69 2.40; H5 1.96 -0.91 2.50; Ir(s) -0.86 0.45 -0.06; Ir(s) -0.29 -2.23 -0.05; H(l) 0.02 2.26 2.73; H(l) 4.34 0.69 2.12; H(l) -3.45 -3.24 2.70"}}, "notes": ["Some of the clean face's values are from a cell of another width.", "On the clean face, the saddle's mode hardly changes the reacting C–H distance, so it's mainly another motion, such as a turn, a slide or an approach to the slab."], "doubts": ["The barrier to getting through the layer from the gas has no estimate here, and may be what limits this step."], "run_times": ["a search for a fragment's layers with the learned potential PET-MAD (224 atoms): 5,634 s on 16 vCPUs (AMD EPYC).", "anneals by molecular dynamics, and relaxations with a learned potential, and not DFT (159 atoms): 67 s on one shared H100.", "relaxations with a learned potential, and not DFT (159 atoms): 1 s on one shared H100.", "rev-vdW-DF2 relaxation of a slab in our DFT code, 4 runs (159 atoms): 487 to 920 s each on 16 vCPUs (AMD EPYC).", "rev-vdW-DF2 single point on a slab in our DFT code, with a search for lower electronic states, 4 runs (159 to 164 atoms): 77 to 1,018 s each on 16 vCPUs (AMD EPYC, Intel Xeon).", "a search for a fragment's poses with the learned potential PET-MAD (125 atoms): 1,403 s on 16 vCPUs (Intel Xeon).", "a search for a step's saddles with the learned potential PET-MAD, 2 runs (125 to 164 atoms): 1,599 to 4,459 s each on 16 vCPUs (AMD EPYC, Intel Xeon).", "a search for a fragment's poses among spectators with the learned potential PET-MAD (164 atoms): 547 s on 16 vCPUs (AMD EPYC).", "rev-vdW-DF2 search for a saddle and its ends in our DFT code, with the learned potential PET-MAD choosing the steps (164 atoms): 3,356 s on 16 vCPUs (Intel Xeon).", "r²SCAN+rVV10 single point on a slab in our DFT code, with a search for lower electronic states, 2 runs (159 to 164 atoms): 311 to 339 s each on 16 vCPUs (AMD EPYC).", "optB88-vdW single point on a slab in our DFT code, with a search for lower electronic states, 2 runs (159 to 164 atoms): 209 to 210 s each on 16 vCPUs (Intel Xeon).", "RPBE single point on a slab in our DFT code, with a search for lower electronic states, 2 runs (159 to 164 atoms): 66 to 82 s each on 16 vCPUs (AMD EPYC).", "rev-vdW-DF2 force constants of an adsorbate by finite differences in our DFT code (164 atoms): 1,297 s on 16 vCPUs (AMD EPYC)."]}